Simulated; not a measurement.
{"formula": "Rb3VO3S", "space_group": "R3c", "property": "relaxed structure and formation energy", "method": {"name": "r²SCAN+rVV10", "program": "dft"}, "notes": ["A learned potential took the relaxation's first steps, and DFT finished it. No distortion of lower symmetry was looked for, except any that an order of spins or orbitals brings, so the crystal may be unstable against one.", "The hull is built from a list of measured and predicted phases of these elements, in the same method. Most of those were relaxed by a learned potential and then loosely by DFT, which in a few left the potential's cell as it was.", "In our tests the cohesive energies of 22 transition metals missed by 0.4 eV per atom on average, and a compound carries its elements' errors in proportion.", "The formation energy is relative to bcc Rb, bcc V, O₂ molecules and orthorhombic S₈.", "In a chromate or an alkali metal's vanadate, the gap in r²SCAN+rVV10 can be too wide, as four were by 15 to 23% in our tests."], "structure": {"cell": {"a": 9.67, "c": 14.05}, "sites": [["Rb", "18b", 0.0011, 0.3037, 0], ["V", "6a", 0, 0, 0.2159], ["O", "18b", 0.1708, 0.0108, 0.1777], ["S", "6a", 0, 0, 0.3763]], "relaxed_in": "r²SCAN+rVV10", "before_relaxation": {"source": "a calculated one, made by putting other elements into a structure from the Materials Project or the Crystallography Open Database and relaxing it with the learned potential PET-OMat", "space_group": "R3c", "cell": {"a": 9.938, "c": 14.231}, "sites": [["Rb", "18b", 0.0006, 0.3064, 0], ["V", "6a", 0, 0, 0.2171], ["O", "18b", 0.169, 0.0081, 0.1787], ["S", "6a", 0, 0, 0.3767]]}}, "values": {"formation_energy_eV_per_atom": -2.169, "energy_above_hull_meV_per_atom": 22, "cohesive_energy_eV_per_atom": 4.55, "band_gap_eV": 3.57, "gap_is_direct": true, "least_direct_gap_eV": 3.57, "density_g_per_cm3": 3.39, "volume_Å3_per_atom": 23.7, "magnetic_order": "none", "dimensions_of_bonding": 3, "is_polar": true, "nearest_neighbours_Å": {"V–O": 1.69, "V–S": 2.25, "Rb–O": 2.81}, "neighbours": {"Rb": "4 O at 2.81 to 2.96 Å and 2 S at 3.41 and 3.42 Å", "V": "3 O at 1.69 Å and 1 S at 2.25 Å [VO₃S tetrahedron]", "O": "1 V at 1.69 Å and 4 Rb at 2.81 to 2.96 Å", "S": "1 V at 2.25 Å and 6 Rb (3 at 3.41 and 3 at 3.42 Å)"}, "shortest_distances_of_other_pairs_Å": {"Rb–V": 3.46, "Rb–Rb": 3.79}, "lowest_mixture_of_other_formulas": [{"formula": "Rb3VO4", "space_group": "Pnma", "share_of_atoms": 0.75, "formation_energy_eV_per_atom": -2.395, "structure_is_from": "Alexandria"}, {"formula": "Rb3VS4", "space_group": "Pnma", "share_of_atoms": 0.25, "formation_energy_eV_per_atom": -1.405, "structure_is_from": "the Materials Project"}], "energy_above_that_mixture_meV_per_atom": -22}, "notes_on_the_results": {"notes": ["The crystal lies 22 meV per atom above another structure of this formula, one built by analogy with a form of K₃VO₃S, in space group P2_1/m. That structure has a formation energy of −2.191 eV per atom and 22.2 Å³ per atom, and is listed with 16 atoms in its primitive cell. On its own mesh of k-points, that structure's gap is 3.5 eV in r²SCAN+rVV10.", "No moments survive from a start with parallel spins.", "The band gap is direct, at Γ."], "on_the_method": {"known_error": "On compounds with a large volume per atom in our tests, it missed measured formation enthalpies by 0.06 eV per atom and volumes by 1.7% on average. Its competing phases and elements may have used any of our builds. Put on one zero, their energies agreed within 0.13 meV per atom in nine of ten, but about one magnetic run in fifty ended in another state."}}, "run_times": {"relaxation_and_ground_state": ["The learned potential PET-OMat, first guess at the structure, which DFT may not use (16 atoms): 9 s on 4 vCPUs (AMD EPYC).", "r²SCAN+rVV10 single point, 2 runs (16 atoms): 24 s (108 k-points) and 34 s (3×3×3 k-mesh, spin-polarised) on 4 vCPUs (Intel Xeon).", "r²SCAN+rVV10 relaxation (16 atoms, 3×3×3 k-mesh, 6 steps): 14 s on 16 vCPUs (Intel Xeon).", "r²SCAN+rVV10 single point with band energies (16 atoms, 32 k-points, bands at 42 k-points): 12 s on 16 vCPUs (Intel Xeon).", "r²SCAN+rVV10 single point with band energies (16 atoms, 32 k-points, bands at 3 k-points): 19 s on 4 vCPUs (Intel Xeon).", "Together these used 13 vCPU-minutes."]}}